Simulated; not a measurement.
{"material": "amorphous Fe₆₇B₂₅P₈", "nominal_atomic_percent": {"B": 25.0, "Fe": 67.0, "P": 8.0}, "how_its_cells_were_made": "The learned potential PET-OMat-S 1.0 cooled 4 melts of about 100 atoms (starting temperature 2200 to 2700 K) at 62 to 75 K/ps, with its pressure corrected to DFT's, to 45% of their starting temperature, and then to 300 K in a few ps. VASP, in r²SCAN at one k-point, with collinear spin from a ferromagnetic start, then relaxed each glass's atoms and volume at 0 K. So fast a quench leaves more disorder than a real glass has, and the composition may really crystallise or unmix.", "cell": "Number 1 of 4. One cell's values scatter about the glass's.", "atoms_in_the_cell": {"B": 24, "Fe": 65, "P": 8}, "structure": {"method": "A learned potential's quench, relaxed in r²SCAN by VASP.", "cubic_cell_side_angstrom": 9.967, "positions_angstrom": {"B": [[2.05, 7.96, 9.85], [6.71, 2.1, 5.92], [3.26, 5.22, 8.5], [8.89, 0.21, 7.94], [0.57, 1.49, 0.49], [2.8, 2.17, 5.42], [1.99, 4.03, 8.58], [6.88, 2.42, 1.88], [2.8, 3.23, 1.97], [9.76, 3.34, 4.98], [0.48, 0.92, 7.14], [5.27, 3.32, 8.41], [0.79, 5.67, 1.46], [9.52, 6.31, 8.65], [8.94, 0.33, 4.24], [9.42, 8.89, 1.93], [8.23, 3.58, 9.42], [5.66, 4.64, 4.26], [1.18, 4.5, 4.9], [2.41, 7.4, 8.27], [1.26, 9.37, 6.23], [3.83, 6.6, 7.57], [5.04, 0.5, 3.79], [4.36, 9.77, 6.95]], "Fe": [[2.14, 5.42, 6.73], [7.14, 1.53, 9.7], [5.44, 3.7, 6.2], [2.13, 4.98, 2.82], [2.59, 0.81, 6.96], [7.17, 7.79, 6.23], [3.49, 3.22, 7.35], [4.87, 6.25, 5.74], [8.33, 8.14, 8.38], [4.66, 4.01, 2.4], [7.22, 3.17, 7.7], [8.76, 1.82, 6.24], [5.86, 9.44, 0.05], [7.7, 5.55, 8.65], [7.66, 3.78, 5.11], [9.95, 0.88, 2.41], [0.56, 7.29, 7.13], [1.39, 9.54, 0.97], [6.32, 3.67, 0.23], [1.17, 3.6, 0.68], [3.91, 6.96, 9.7], [6.0, 5.83, 0.93], [0.01, 7.59, 0.26], [1.86, 1.95, 8.83], [2.93, 8.11, 6.46], [9.58, 4.61, 3.18], [1.43, 6.48, 4.6], [2.93, 1.5, 0.91], [5.31, 5.33, 8.24], [3.35, 9.44, 9.07], [7.67, 8.05, 1.1], [4.76, 1.41, 5.75], [0.8, 1.1, 5.01], [5.94, 2.46, 3.85], [8.92, 5.24, 0.7], [6.72, 0.27, 7.25], [0.93, 9.28, 8.4], [7.52, 6.07, 4.51], [8.94, 0.02, 0.12], [9.92, 4.3, 8.41], [9.15, 9.29, 6.11], [6.99, 0.38, 4.81], [3.77, 3.71, 9.95], [3.77, 9.12, 2.52], [4.69, 1.39, 8.65], [3.44, 4.18, 4.85], [7.62, 0.5, 2.21], [5.24, 1.21, 1.57], [5.27, 8.19, 7.73], [7.92, 8.41, 3.68], [9.43, 1.99, 8.74], [1.19, 3.05, 6.56], [5.23, 8.75, 5.14], [0.66, 8.87, 3.95], [7.09, 4.26, 2.69], [9.73, 6.98, 2.67], [8.85, 2.73, 1.22], [1.36, 2.85, 3.55], [1.51, 5.87, 9.48], [5.45, 6.61, 3.38], [8.57, 2.28, 3.64], [3.07, 9.84, 4.84], [3.59, 1.93, 3.44], [2.12, 7.29, 1.85], [9.41, 5.15, 6.19]], "P": [[6.95, 5.36, 6.59], [7.66, 6.28, 2.33], [9.36, 7.26, 5.11], [3.35, 7.48, 4.2], [5.98, 8.99, 2.59], [2.03, 0.52, 2.93], [6.39, 7.26, 9.35], [3.97, 6.03, 1.74]]}}, "density": {"method": "The volume that VASP's r²SCAN gave after the learned potential's quench.", "known_error": "Against 31 measured amorphous metals it was 3% high on average, and its root-mean-square error in a change was 9%.", "g_per_cm3": 6.94}}